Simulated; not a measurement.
{"formula": "ScCuAl4", "space_group": "Cmcm", "property": "electric field gradients and quadrupole couplings", "method": {"name": "r²SCAN", "program": "dft", "known_error": "In our tests on 74 crystals, 83 quadrupole couplings of various elements lay typically 10% from the measured ones, and within 25% four times in five, though small ones can be far off."}, "notes": ["The gradients are for atoms at rest. Vzz is the tensor's principal value of largest size. A coupling is the size of eQVzz/h, for the isotope's tabulated quadrupole moment Q (Stone, IAEA, INDC(NDS)-0833, 2021). A site's number counts its element's sites in the structure's order."], "caution": "Some of these results are doubtful; see the notes after them.", "structure": {"cell": {"a": 3.954, "b": 15.028, "c": 6.631}, "sites": [["Sc", "4c", 0, 0.3837, 0.25], ["Cu", "4c", 0, 0.7328, 0.25], ["Al", "4a", 0, 0, 0], ["Al", "4c", 0, 0.5732, 0.25], ["Al", "8f", 0, 0.1821, 0.0528]], "relaxed_in": "r²SCAN", "starting_structure": "a calculated one from the Alexandria database"}, "values": {"sites": {"Sc": {"Vzz_1e21_V_per_m2": 2.0, "asymmetry": 0.51, "isotope": "45Sc", "quadrupole_coupling_size_MHz": 10.6, "highest_NQR_line_MHz": 2.22}, "Cu": {"Vzz_1e21_V_per_m2": 1.99, "asymmetry": 0.07, "Vzz_axis": "along c", "isotope": "63Cu", "quadrupole_coupling_size_MHz": 10.6, "highest_NQR_line_MHz": 5.3}, "Al1": {"Vzz_1e21_V_per_m2": 1.69, "asymmetry": 0.88, "isotope": "27Al", "quadrupole_coupling_size_MHz": 6.01, "highest_NQR_line_MHz": 1.62}, "Al2": {"Vzz_1e21_V_per_m2": -2.54, "asymmetry": 0.12, "isotope": "27Al", "quadrupole_coupling_size_MHz": 9.02, "highest_NQR_line_MHz": 2.7}, "Al3": {"Vzz_1e21_V_per_m2": -1.56, "asymmetry": 0.62, "isotope": "27Al", "quadrupole_coupling_size_MHz": 5.53, "highest_NQR_line_MHz": 1.56}}}, "ground_state": {"method": "r²SCAN", "program": "dft", "energy_above_hull_meV_per_atom": 71, "magnetic_order": "none"}, "notes_on_the_results": {"notes": ["By Löwdin's projections, Cu's d orbitals hold 9.69 electrons, and dxy + dx²−y² − (dxz + dyz)/2 − dz² is 0.00, with z along the axis of Vzz. These counts move charge from anions to cations, so they compare only between sites with like neighbours, and to about 0.03 electron. A positive imbalance makes Vzz more positive, but uneven p orbitals, which aren't counted, often outweigh it.", "At Sc, Al1, Al2 and Al3, a coarser mesh of k-points may change the gradient by up to a quarter, or by 0.04 × 10²¹ V/m² where it is small.", "Where the asymmetry is near 1, Vzz's sign and axis say little."]}, "run_times": {"this_property": ["r²SCAN single point with electric field gradients, 2 runs (12 atoms): 8 s (480 k-points) and 13 s (1,080 k-points) on 16 vCPUs (AMD EPYC).", "r²SCAN single point (12 atoms, 480 k-points): 10 s on 16 vCPUs (AMD EPYC).", "Together these used 8.3 vCPU-minutes."]}}